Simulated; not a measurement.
{"formula": "NiRh4ZnGa2", "space_group": "P4/mmm", "property": "relaxed structure and formation energy", "method": {"name": "r²SCAN", "program": "dft", "known_error": "On magnetic metals in our tests, it missed measured formation enthalpies by 0.08 eV per atom and volumes by 2% on average. Its competing phases and elements may have used any of our builds. Put on one zero, their energies agreed within 0.13 meV per atom in nine of ten, but about one magnetic run in fifty ended in another state."}, "notes": ["A learned potential took the relaxation's first steps, and DFT finished it. No distortion of lower symmetry was looked for, except any that an order of spins or orbitals brings, so the crystal may be unstable against one.", "The hull is built from a list of measured and predicted phases of these elements, in the same method. Most of those were relaxed by a learned potential and then loosely by DFT, which in a few left the potential's cell as it was.", "In our tests the cohesive energies of 22 transition metals missed by 0.4 eV per atom on average, and a compound carries its elements' errors in proportion.", "The states at the Fermi level are averaged over about 0.1 eV.", "A label such as Ga1 counts that element's sites, in the structure's order.", "Our list of phases has no other structure of this formula, so none was compared.", "r²SCAN can give a metal moments that are too large, or that the real one lacks, and can choose the wrong order."], "structure": {"cell": {"a": 4.207, "c": 5.949}, "sites": [["Ni", "1a", 0, 0, 0], ["Rh", "4i", 0, 0.5, 0.2466], ["Zn", "1d", 0.5, 0.5, 0.5], ["Ga", "1b", 0, 0, 0.5], ["Ga", "1c", 0.5, 0.5, 0]], "relaxed_in": "r²SCAN", "before_relaxation": {"source": "a calculated one from the Open Quantum Materials Database", "space_group": "P4/mmm", "cell": {"a": 4.264, "c": 5.967}, "sites": [["Ni", "1a", 0, 0, 0], ["Rh", "4i", 0, 0.5, 0.2458], ["Zn", "1d", 0.5, 0.5, 0.5], ["Ga", "1b", 0, 0, 0.5], ["Ga", "1c", 0.5, 0.5, 0]]}}, "values": {"formation_energy_eV_per_atom": -0.541, "energy_above_hull_meV_per_atom": 2, "cohesive_energy_eV_per_atom": 4.74, "band_gap_eV": 0.0, "states_at_fermi_level_per_eV_per_atom": 0.36, "unenhanced_sommerfeld_coefficient_mJ_per_K2_per_mol_of_atoms": 0.84, "density_g_per_cm3": 10.65, "volume_Å3_per_atom": 13.16, "magnetic_order": "ferromagnetic", "kind_of_order_is_decided_in_this_method": true, "net_moment_μB_per_formula_unit": 2.22, "dimensions_of_bonding": 3, "is_polar": false, "nearest_neighbours_Å": {"Ni–Rh": 2.56, "Rh–Ga": 2.56, "Rh–Zn": 2.59}, "neighbours": {"Ni": "8 Rh at 2.56 Å and 6 Ga (2 at 2.97 and 4 at 2.98 Å)", "Rh": "2 Ni at 2.56 Å, 4 Ga (2 at 2.56 and 2 at 2.59 Å), 2 Zn at 2.59 Å and 6 Rh (1 at 2.93, 4 at 2.98 and 1 at 3.01 Å)", "Zn": "8 Rh at 2.59 Å and 6 Ga (2 at 2.97 and 4 at 2.98 Å)", "Ga1": "8 Rh at 2.59 Å, 2 Ni at 2.97 Å and 4 Zn at 2.98 Å", "Ga2": "8 Rh at 2.56 Å, 2 Zn at 2.97 Å and 4 Ni at 2.98 Å"}, "lowest_mixture_of_other_formulas": [{"formula": "Rh2ZnGa", "space_group": "Fm-3m", "share_of_atoms": 0.5, "formation_energy_eV_per_atom": -0.676, "structure_is_from": "the Materials Project"}, {"formula": "Rh2NiGa", "space_group": "Fm-3m", "share_of_atoms": 0.5, "formation_energy_eV_per_atom": -0.409, "structure_is_from": "the Materials Project"}], "energy_above_that_mixture_meV_per_atom": 2}, "notes_on_the_results": {"notes": ["The formation energy is relative to ferromagnetic fcc Ni, fcc Rh, hcp Zn and α-Ga."]}, "run_times": {"relaxation_and_ground_state": ["The learned potential PET-OMat, first guess at the structure, which DFT may not use (8 atoms): 8 s on 4 vCPUs (AMD EPYC).", "r²SCAN single point, 10 runs: from 9 s (8 atoms, 294 k-points, light settings) to 27 s (8 atoms, 810 k-points, spin-polarised) on 4 vCPUs (AMD EPYC), summing to 2.6 min.", "r²SCAN single point, 4 runs (spin-polarised): from 13 s (16 atoms, 144 k-points, light settings) to 16 s (16 atoms, 432 k-points) on 16 vCPUs (AMD EPYC), summing to 57 s.", "r²SCAN relaxation, 2 runs (spin-polarised): 12 s (8 atoms, 392 k-points, 5 steps) and 15 s (16 atoms, 432 k-points, 4 steps) on 16 vCPUs (AMD EPYC).", "r²SCAN single point with band energies (8 atoms, 810 k-points, bands at 207 k-points, spin-polarised): 15 s on 16 vCPUs (AMD EPYC).", "Together these used 37 vCPU-minutes."]}}